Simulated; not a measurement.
{"formula": "Pt2SnSb3", "space_group": "Pm", "property": "orbital make-up of the electronic states", "method": {"name": "r²SCAN, with Löwdin's projections of the states", "program": "our DFT code", "known_error": "In our tests on 61 crystals, our DFT code and VASP agreed within 0.05 eV on a centre and 1 point on a share nine times in ten, but another choice of orbitals often changes a share by 10 to 60% of itself, and typically moves a centre by 0.1 eV, or by 0.3 for an early metal's d and 0.7 for a metal's p."}, "notes": ["Our DFT code projects the states on free atoms' orbitals, made orthogonal by Löwdin's method, and our own script averages over energy, so counts and shares are approximate.", "A shell's centre is the mean energy of the middle 80% of its filled states, over all its element's atoms, and its marks are the means around their 10% and 90% points. Its count includes its share of the bonds, so a formally empty shell has one too.", "Energies are from the Fermi level, and states are counted down to −12 eV, or −17 for Sn 5s, Sn 5p, Sb 5s and Sb 5p. A shell may have gaps between its marks, so its centre is a mean and needn't be a level. Weight in a distant band can pull a mark far out, and the centre too.", "Densities of states are of both spins, and are converged to about 5%, except beside narrow peaks and in dips. Those at the Fermi level are averaged over about 0.1 eV, so beside a steep edge they take in its tail.", "The rest of the states lies in shells that aren't named, such as most elements' outer s, or in no orbital, as between the atoms. Most metals' empty p shells aren't projected on, so their neighbours' counts and shares take in part of that weight.", "These states are calculated without spin–orbit coupling, which would split Pt 5d, Sb 5p and Sn 5p."], "values": {"filled_shells": {"Pt 5d": {"electrons_per_atom": 9.0, "centre_eV": -3.97, "lower_mark_eV": -5.7, "upper_mark_eV": -2.4}, "Sn 5s": {"electrons_per_atom": 1.6, "centre_eV": -7.14, "lower_mark_eV": -9.7, "upper_mark_eV": -2.6}, "Sn 5p": {"electrons_per_atom": 2.5, "centre_eV": -3.06, "lower_mark_eV": -7.8, "upper_mark_eV": -0.6}, "Sb 5s": {"electrons_per_atom": 1.7, "centre_eV": -9.51, "lower_mark_eV": -11.5, "upper_mark_eV": -3.9}, "Sb 5p": {"electrons_per_atom": 3.3, "centre_eV": -3.37, "lower_mark_eV": -6.9, "upper_mark_eV": -0.8}}, "states_at_the_fermi_level_per_eV_per_atom": 0.23, "mean_states_per_eV_per_atom_in_ranges_from_the_fermi_level": {"−1.5 to 0 eV": 0.47, "−0.3 to 0 eV": 0.24, "0 to 0.3 eV": 0.21, "0 to 1.5 eV": 0.27}, "shares_at_the_fermi_level_percent": {"Sb 5p": 57, "Sn 5p": 17, "Pt 5d": 12, "Sb 5s": 5, "Sn 5s": 2, "the rest": 7}, "states_at_the_fermi_level_per_eV_per_atom_of_its_element": {"Pt 5d": 0.082, "Sn 5s": 0.024, "Sn 5p": 0.23, "Sb 5s": 0.021, "Sb 5p": 0.26}}, "structure": {"cell": {"a": 5.368, "b": 4.005, "c": 6.607, "beta": 90.85}, "sites": [["Pt", "1a", 0, 0, 0], ["Pt", "1b", 0.4933, 0.5, 0.5031], ["Sn", "1a", 0.7845, 0, 0.3626], ["Sb", "1a", 0.2034, 0, 0.6337], ["Sb", "1b", 0.289, 0.5, 0.135], ["Sb", "1b", 0.7076, 0.5, 0.8682]], "relaxed_in": "r²SCAN", "starting_structure": "a calculated one, made by putting other elements into a structure from the Materials Project or the Crystallography Open Database and relaxing it with the learned potential PET-OMat"}, "ground_state": {"method": "r²SCAN", "program": "our DFT code", "energy_above_hull_meV_per_atom": 0, "magnetic_order": "none"}, "notes_on_the_results": {"notes": ["Within 1.5 eV of the Fermi level the density of states, per eV and atom and averaged over about 0.1 eV, is highest (0.64) at the lower end of that range. Within 1.5 eV of the Fermi level it is lowest (0.20) at +0.55 eV."]}, "run_times": {"this_property": ["Our DFT code, r²SCAN single point with density of states (6 atoms, 378 k-points, 1,920-point k-mesh for the density of states): 45 s on 16 vCPUs (AMD EPYC)."]}}